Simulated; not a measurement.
{"formula": "Ba4BiO6", "space_group": "R-3c", "property": "electric field gradients and quadrupole couplings", "method": {"name": "r²SCAN", "program": "dft", "known_error": "In our tests on 74 crystals, none a known magnet or with a U, 83 quadrupole couplings lay typically 10% from the measured ones, but small ones can be far off, and in four salts with nearly degenerate d orbitals Fe's Mössbauer splittings were mostly 1.6 to 3 times too large."}, "notes": ["The gradients are for atoms at rest. Vzz is the tensor's principal value of largest size. A coupling is the size of eQVzz/h, for the isotope's tabulated quadrupole moment Q (Stone, IAEA, INDC(NDS)-0833, 2021, and for Bi arXiv:2503.19488). A site's number counts its element's sites in the structure's order. The gradients are calculated with harder PAW data than usual, which can change the gradients at elements other than Bi by about a tenth.", "Spin–orbit coupling is left out, which can move the gradients at and beside Bi. In our tests it moved some heavy elements' by next to nothing, and Bi's in Bi₂Se₃ by over half.", "The gradients are those of the magnetic state, whose order, uneven filling of the orbitals or slight distortion can give a site a gradient or an asymmetry that the structure's symmetry forbids. Where it makes a site's atoms differ, the largest is given. An NQR line leaves out the hyperfine field of that order, which would split it.", "The remaining notes are on the crystal's structure and ground state.", "Without a U, r²SCAN can turn an insulating oxide or halide with moments into a metal.", "r²SCAN can give a metal moments that are too large, or that the real one lacks, and can choose the wrong order."], "caution": "Some of these results are doubtful; see the notes after them.", "structure": {"cell": {"a": 10.597, "c": 12.972}, "sites": [["Ba", "6a", 0, 0, 0.25], ["Ba", "18e", 0.3597, 0, 0.25], ["Bi", "6b", 0, 0, 0], ["O", "36f", 0.0271, 0.1874, 0.3974]], "relaxed_in": "r²SCAN", "starting_structure": "a calculated one from the Alexandria database"}, "values": {"sites": {"Ba1": {"Vzz_1e21_V_per_m2": -26.9, "asymmetry": 0.0, "isotope": "137Ba", "quadrupole_coupling_size_MHz": 153, "highest_NQR_line_MHz": 76.6}, "Ba2": {"Vzz_1e21_V_per_m2": -10.0, "asymmetry": 0.02, "isotope": "137Ba", "quadrupole_coupling_size_MHz": 57.1, "highest_NQR_line_MHz": 28.6}, "Bi": {"Vzz_1e21_V_per_m2": -4.32, "asymmetry": 0.0, "Vzz_axis": "along c", "isotope": "209Bi", "quadrupole_coupling_size_MHz": 44.1, "highest_NQR_line_MHz": 7.34}, "O": {"Vzz_1e21_V_per_m2": 6.64, "asymmetry": 0.28, "isotope": "17O", "quadrupole_coupling_size_MHz": 4.11, "highest_NQR_line_MHz": 1.21}}}, "ground_state": {"method": "r²SCAN", "program": "dft", "energy_above_hull_meV_per_atom": 36, "magnetic_order": "ferromagnetic", "kind_of_order_is_decided_in_this_method": false}, "notes_on_the_results": {"notes": ["By Löwdin's projections, Bi's p orbital along the axis of Vzz holds 0.59 electrons, and the two across it 0.58 each on average. These counts move charge from anions to cations, so they compare only between sites with like neighbours, and to about 0.03 electron. So small an imbalance says little about the gradient.", "At Ba1, Ba2 and O, a coarser mesh of k-points may change the gradient by up to a quarter, or by 0.04 × 10²¹ V/m² where it is small.", "The remaining notes are on the crystal's structure and ground state.", "The ground state's Fermi level lies about 0.7 eV above a gap of about 0.8 eV, with 2 electrons between them for every 22 atoms, and about 0.6 eV below a gap of about 1.3 eV, with 2 holes between them for every 22 atoms.", "By the formula's charges, its Bi has a partly filled s shell, so in the real crystal those ions may split into two valences, and have no moments. In our tests the lowest forms of BaBiO₃, SrBiO₃ and BiO₂ had two Bi sites and no moments."]}, "run_times": {"this_property": ["r²SCAN single point with electric field gradients, 2 runs (22 atoms, spin-polarised, 800 eV cutoff): 2.0 min (256 k-points) and 3.1 min (500 k-points) on 16 vCPUs.", "r²SCAN single point (22 atoms, 256 k-points, spin-polarised): 39 s on 16 vCPUs (AMD EPYC).", "Together these used 91 vCPU-minutes."]}}